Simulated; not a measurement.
{"formula": "Na2Y2NpSe6", "space_group": "C2/m", "property": "relaxed structure and formation energy", "method": {"name": "r²SCAN+rVV10", "program": "dft", "known_error": "On compounds of Pa to Cm in our tests, with or without rVV10, it missed over 50 measured formation enthalpies by 0.07 to 0.08 eV per atom and 147 volumes by 2.2% on average."}, "notes": ["A learned potential took the relaxation's first steps, and DFT finished it. No distortion of lower symmetry was looked for, except any that an order of spins or orbitals brings, so the crystal may be unstable against one.", "The values with spin–orbit coupling rest on a further run, with no atom moved and the spins started along c. All the others leave it out. With Pa to Cm we haven't tested the coupling's effect on the formation energy against measurement, and it can differ much between functionals and between programs.", "The hull is built from a list of measured and predicted phases of these elements, in the same method. Most of those were relaxed by a learned potential and then loosely by DFT, which in a few left the potential's cell as it was.", "In our tests the cohesive energies of 22 transition metals missed by 0.4 eV per atom on average, and a compound carries its elements' errors in proportion.", "In our tests the cohesive energies of Th to Cm missed by up to 1 eV per atom.", "A label such as Se1 counts that element's sites, in the structure's order.", "The formation energy is relative to bcc Na, hcp Y (ferromagnetic in r²SCAN+rVV10, unlike the real metal; the moments lower that metal by about 40 meV per Y atom), α-Np and trigonal Se.", "Our list of phases has no other structure of this formula, so none was compared.", "A partly filled 5f shell has several states in r²SCAN, and a calculation can end in one that is up to 0.1 eV per atom above the lowest, with another gap and another ranking of the magnetic orders.", "The moments on neptunium are the spins alone, without the orbital moment, which opposes the spin and is usually as large or larger. The real moments on neptunium, and their order, may be quite different, or they may vanish.", "Neptunium has no stable isotope, so this crystal is radioactive.", "With spin–orbit coupling a gap in r²SCAN+rVV10 is usually too narrow, so it needn't be nearer the real one than the gap without.", "r²SCAN+rVV10 can choose the wrong magnetic order, or give one to a crystal that really has none."], "caution": "Some of these results are doubtful; see the notes after them.", "values": {"formation_energy_eV_per_atom": -1.864, "energy_above_hull_meV_per_atom": 35, "cohesive_energy_eV_per_atom": 4.78, "band_gap_eV": 1.48, "gap_is_direct": false, "least_direct_gap_eV": 1.49, "density_g_per_cm3": 5.16, "volume_Å3_per_atom": 27.37, "magnetic_order": "antiferromagnetic", "kind_of_order_is_decided_in_this_method": true, "net_moment_μB_per_formula_unit": 0.0, "formation_energy_with_spin_orbit_eV_per_atom": -1.86, "band_gap_with_spin_orbit_eV": 1.32, "dimensions_of_bonding": 3, "is_polar": false, "nearest_neighbours_Å": {"Np–Se": 2.82, "Y–Se": 2.86, "Na–Se": 3.0}, "neighbours": {"Na": "6 Se (2 at 3.00 and 4 at 3.01 Å) [NaSe₆ octahedron, angles 85 to 94°]", "Y": "6 Se (4 at 2.86 and 2 at 2.87 Å) [YSe₆ octahedron, angles 87 to 93°]", "Np": "6 Se (2 at 2.82 and 4 at 2.83 Å) [NpSe₆ octahedron]", "Se1": "1 Np at 2.82 Å, 2 Y at 2.86 Å and 2 Na at 3.01 Å", "Se2": "1 Np at 2.83 Å, 2 Y at 2.86 and 2.87 Å and 2 Na at 3.00 and 3.01 Å"}, "lowest_mixture_of_other_formulas": [{"formula": "NaYSe2", "space_group": "R-3m", "share_of_atoms": 0.727, "formation_energy_eV_per_atom": -1.995, "structure_is_from": "the Materials Project"}, {"formula": "NpSe2", "space_group": "Pbcm", "share_of_atoms": 0.273, "formation_energy_eV_per_atom": -1.643, "structure_is_by_analogy": true}], "energy_above_that_mixture_meV_per_atom": 35}, "structure": {"cell": {"a": 7.133, "b": 12.327, "c": 7.25, "beta": 109.17}, "sites": [["Na", "4g", 0, 0.1684, 0], ["Y", "4h", 0, 0.3339, 0.5], ["Np", "2c", 0, 0, 0.5], ["Se", "4i", 0.2511, 0, 0.2694], ["Se", "8j", 0.2414, 0.1654, 0.7308]], "relaxed_in": "r²SCAN+rVV10", "before_relaxation": {"source": "a calculated one from the Alexandria database", "space_group": "C2/m", "cell": {"a": 7.181, "b": 12.403, "c": 7.452, "beta": 108.83}, "sites": [["Na", "4g", 0, 0.1686, 0], ["Y", "4h", 0, 0.3337, 0.5], ["Np", "2c", 0, 0, 0.5], ["Se", "4i", 0.2513, 0, 0.2751], ["Se", "8j", 0.239, 0.1653, 0.7255]]}}, "notes_on_the_results": {"notes": ["Through its 6 Se, Na shares edges with 3 Na, 4 Y and 2 Np, and corners with 4 Y and 2 Np. Through its 6 Se, Y shares edges with 4 Na, 3 Y and 3 Np, and corners with 4 Na. Through its 6 Se, Np shares edges with 4 Na and 6 Y, and corners with 4 Na.", "The spins lie 7.1 Å or more apart and hardly couple, so they would be paramagnetic at all but the lowest temperatures.", "Its gap is called direct or indirect in the zone of the magnetic cell, which is twice as large as the crystal's primitive cell and folds its bands. r²SCAN puts the filled 5f levels of neptunium too high and the empty ones too low, so the real gap may be much wider than r²SCAN's.", "Its band edges weren't searched for again with spin–orbit coupling, so its gap with that may be too wide."]}, "run_times": {"relaxation_and_ground_state": ["The learned potential PET-OMat, first guess at the structure, which DFT may not use (11 atoms): 6 s on 4 vCPUs (Intel Xeon).", "r²SCAN+rVV10 single point, 7 runs (11 atoms, spin-polarised): from 32 s (3×3×3 k-mesh, light settings) to 96 s (32 k-points) on 4 vCPUs, summing to 7.3 min.", "r²SCAN+rVV10 single point, 8 runs (spin-polarised): from 26 s to 2.0 min (both of those: 22 atoms, 12 k-points, light settings) on 16 vCPUs, summing to 8.9 min.", "r²SCAN+rVV10 relaxation (11 atoms, 32 k-points, spin-polarised, 7 steps): 2.1 min on 16 vCPUs (Intel Xeon).", "r²SCAN+rVV10 single point with band energies, 3 runs (22 atoms, spin-polarised): from 51 s (12 k-points, bands at 10 k-points) to 2.7 min (80 k-points, bands at 60 k-points) on 16 vCPUs (Intel Xeon), summing to 5.8 min.", "r²SCAN+rVV10+SOC single point with band energies (22 atoms, 12 k-points, bands at 10 k-points): 7.8 min on 16 vCPUs (Intel Xeon).", "Together these used 7.0 vCPU-hours."]}}